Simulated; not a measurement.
{"formula": "PbAcO2Cl", "space_group": "I4mm", "property": "relaxed structure and formation energy", "method": {"name": "r²SCAN+rVV10", "program": "dft", "known_error": "On layered crystals in our tests, it missed measured formation enthalpies by 0.08 eV per atom and volumes by 1.9% on average."}, "notes": ["A learned potential took the relaxation's first steps, and DFT finished it. No distortion of lower symmetry was looked for, except any that an order of spins or orbitals brings, so the crystal may be unstable against one.", "The values with spin–orbit coupling rest on a further run, with no atom moved. All the others leave it out. In our tests on four compounds of Pb, formation energies lay 0.12 eV per atom below measured enthalpies on average without the coupling, and 0.03 below with it.", "The hull is built from a list of measured and predicted phases of these elements, in the same method. Most of those were relaxed by a learned potential and then loosely by DFT, which in a few left the potential's cell as it was.", "Without spin–orbit coupling, which lowers free atoms of Tl, Pb, Bi and Po, the cohesive energy is too high.", "The formation energy is relative to fcc Pb, fcc Ac, O₂ molecules and Cl₂ molecules.", "Our list of phases has no other structure of this formula, so none was compared.", "Actinium has no stable isotope, so this crystal is radioactive.", "The gap in r²SCAN+rVV10 is typically 20 to 30% too narrow, by our tests.", "With spin–orbit coupling a gap in r²SCAN+rVV10 is usually too narrow, so it needn't be nearer the real one than the gap without."], "values": {"formation_energy_eV_per_atom": -2.612, "energy_above_hull_meV_per_atom": 53, "cohesive_energy_eV_per_atom": 5.4, "band_gap_eV": 3.08, "gap_is_direct": false, "least_direct_gap_eV": 3.54, "density_g_per_cm3": 7.77, "volume_Å3_per_atom": 21.45, "magnetic_order": "none", "formation_energy_with_spin_orbit_eV_per_atom": -2.558, "band_gap_with_spin_orbit_eV": 2.87, "least_direct_gap_with_spin_orbit_eV": 3.34, "dimensions_of_bonding": 2, "is_polar": true, "nearest_neighbours_Å": {"Pb–O": 2.36, "Ac–O": 2.42, "Ac–Cl": 3.31}, "neighbours": {"Pb": "4 O at 2.36 Å [PbO₄, all to one side, with angles of 76 and 121°]", "Ac": "4 O at 2.42 Å and 4 Cl at 3.31 Å", "O": "2 Pb at 2.36 Å and 2 Ac at 2.42 Å", "Cl": "4 Ac at 3.31 Å"}, "shortest_distances_of_other_pairs_Å": {"Pb–Ac": 3.79}, "lowest_mixture_of_other_formulas": [{"formula": "AcOCl", "space_group": "P4/nmm", "share_of_atoms": 0.6, "formation_energy_eV_per_atom": -3.593, "structure_is_from": "the Materials Project"}, {"formula": "PbO", "space_group": "P4/nmm", "share_of_atoms": 0.4, "formation_energy_eV_per_atom": -1.271, "structure_is_from": "the Materials Project"}], "energy_above_that_mixture_meV_per_atom": 53}, "structure": {"cell": {"a": 4.123, "c": 12.619}, "sites": [["Pb", "2a", 0, 0, 0], ["Ac", "2a", 0, 0, 0.3084], ["O", "4b", 0, 0.5, 0.4085], ["Cl", "2a", 0, 0, 0.6846]], "relaxed_in": "r²SCAN+rVV10", "before_relaxation": {"source": "a calculated one from the Alexandria database", "space_group": "I4mm", "cell": {"a": 4.174, "c": 13.495}, "sites": [["Pb", "2a", 0, 0, 0], ["Ac", "2a", 0, 0, 0.3203], ["O", "4b", 0, 0.5, 0.4126], ["Cl", "2a", 0, 0, 0.7005]]}}, "notes_on_the_results": {"notes": ["Through its 4 O, Pb shares edges with 4 Ac, and corners with 4 Pb (Pb–O–Pb 121°). Through its 4 O and 4 Cl, Ac shares faces with 4 Ac, edges with 4 Pb, and corners with 4 Ac.", "The strongest bonds, judged by their lengths, form layers, and the shortest contact between those is Pb–Cl at 3.73 Å.", "No moments survive from a start with parallel spins.", "The band gap is indirect, from a point near k = (0.37, 0, 0) to the zone-boundary point k = (0, 0, 1). The least direct gap lies at the zone-boundary point k = (0, 0, 1). Here k is in the reciprocal axes of the conventional cell."]}, "run_times": {"relaxation_and_ground_state": ["The learned potential PET-MAD, first guess at the structure, which DFT may not use (5 atoms): 10 s on 4 vCPUs (AMD EPYC).", "r²SCAN+rVV10 single point, 3 runs (5 atoms): from 9 s (75 k-points) to 56 s (100 k-points, spin-polarised) on 4 vCPUs (Intel Xeon), summing to 94 s.", "r²SCAN+rVV10 relaxation (5 atoms, 100 k-points, 6 steps): 65 s on 4 vCPUs (Intel Xeon).", "r²SCAN+rVV10 single point with band energies, 2 runs (5 atoms, 100 k-points): 15 s (bands at 61 k-points) and 20 s (bands at 10 k-points) on 4 vCPUs (Intel Xeon).", "r²SCAN+rVV10+SOC single point with band energies (5 atoms, 75 k-points, bands at 9 k-points): 47 s on 4 vCPUs (Intel Xeon).", "r²SCAN+rVV10+SOC single point with band energies (5 atoms, 75 k-points, with a search for the band edges over many further k-points): 38 s on 16 vCPUs (Intel Xeon).", "Together these used 27 vCPU-minutes."]}}